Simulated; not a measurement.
{"formula": "LaNb3O9", "space_group": "C2/m", "property": "dielectric response", "method": {"name": "r²SCAN perturbation theory, at 0 K", "program": "dft", "known_error": "In our tests against measurements, in r²SCAN, electronic permittivities over 5, in transition metals' compounds, were typically 16% too high (12 crystals)."}, "notes": ["The indices and the reflectance, at normal incidence, hold well below the gap and above the vibrations, and the polarisability is by Clausius and Mossotti's relation. A single permittivity is a mean over directions, and the single index and the reflectance follow from the mean electronic permittivity. The principal indices are listed lowest first, and the birefringence is their spread.", "Tensors have x along a and y in the plane of a and b, and a Born tensor is that of the atom at its site's listed position, with a row for each direction of the field. An element's sites are numbered in the structure's order.", "The listed frequencies are harmonic, at Γ and transverse, with each degenerate set given once, and a negative one is imaginary. Stability away from Γ wasn't calculated.", "The remaining notes are on the crystal's structure and ground state.", "The gap in r²SCAN is typically 20 to 30% too narrow, by our tests."], "caution": "Some of these results are doubtful; see the notes after them.", "structure": {"cell": {"a": 16.696, "b": 5.537, "c": 9.747, "beta": 125.32}, "sites": [["La", "4i", 0.1695, 0, 0.0001], ["Nb", "4i", 0.0885, 0, 0.2489], ["Nb", "4i", 0.2412, 0, 0.7294], ["Nb", "4i", 0.4287, 0, 0.2601], ["O", "2a", 0, 0, 0], ["O", "2d", 0, 0.5, 0.5], ["O", "4i", 0.166, 0, 0.4947], ["O", "4i", 0.324, 0, 0.0041], ["O", "8j", 0.0093, 0.2386, 0.7679], ["O", "8j", 0.1641, 0.2432, 0.2298], ["O", "8j", 0.1734, 0.2488, 0.768]], "relaxed_in": "r²SCAN", "starting_structure": "a calculated one from the Materials Project"}, "values": {"static_permittivity": null, "electronic_permittivity": 5.4, "ionic_permittivity": null, "refractive_index": 2.32, "principal_refractive_indices": [2.282, 2.341, 2.348], "birefringence": 0.065, "reflectance_below_the_gap": 0.159, "electronic_polarisability_Å3_per_formula_unit": 26.1, "static_permittivity_tensor": null, "electronic_permittivity_tensor": [[5.33, 0, -0.15], [0, 5.48, 0], [-0.15, 0, 5.39]], "born_charges_e": [{"site": "La", "mean": 4.09, "tensor": [[4.13, 0, -0.42], [0, 4.24, 0], [0.13, 0, 3.89]]}, {"site": "Nb1", "mean": 9.13, "tensor": [[9.68, 0, -0.11], [0, 8.19, 0], [-0.28, 0, 9.51]]}, {"site": "Nb2", "mean": 8.17, "tensor": [[7.7, 0, -0.52], [0, 8.74, 0], [-0.74, 0, 8.07]]}, {"site": "Nb3", "mean": 8.09, "tensor": [[7.26, 0, 0], [0, 8.68, 0], [-0.18, 0, 8.33]]}, {"site": "O1", "mean": -3.52, "tensor": [[-2.47, 0, -0.28], [0, -1.43, 0], [-0.17, 0, -6.66]]}, {"site": "O2", "mean": -3.32, "tensor": [[-1.06, 0, 0.46], [0, -1.08, 0], [0.75, 0, -7.84]]}, {"site": "O3", "mean": -3.37, "tensor": [[-1.12, 0, 0.36], [0, -1.07, 0], [0.36, 0, -7.92]]}, {"site": "O4", "mean": -3.05, "tensor": [[-2.12, 0, -0.07], [0, -2.51, 0], [-0.25, 0, -4.53]]}, {"site": "O5", "mean": -3.32, "tensor": [[-4.0, -2.5, -0.08], [-2.56, -4.37, 0.45], [0.03, 0.5, -1.58]]}, {"site": "O6", "mean": -3.34, "tensor": [[-4.17, -2.52, 0.14], [-2.69, -4.27, -0.32], [0.09, -0.35, -1.59]]}, {"site": "O7", "mean": -3.15, "tensor": [[-3.71, 1.84, 0.27], [1.87, -3.86, -0.29], [0.22, -0.24, -1.89]]}], "infrared_active_frequencies_cm-1": [39, 58, 88, 95, 107, 108, 135, 136, 149, 160, 172, 191, 205, 205, 215, 229, 283, 284, 289, 296, 301, 303, 306, 318, 337, 388, 398, 414, 481, 533, 535, 547, 574, 576, 596, 611, 868, 902, 948], "permittivity_that_each_adds": null, "other_optical_frequencies_cm-1": [-65, 56, 83, 96, 102, 105, 115, 127, 138, 153, 156, 172, 196, 221, 261, 264, 292, 293, 311, 315, 324, 335, 340, 397, 422, 423, 439, 454, 508, 522, 562, 570, 608, 618, 889, 946], "highest_polar_longitudinal_frequency_cm-1": 973}, "ground_state": {"method": "r²SCAN", "program": "dft", "energy_above_hull_meV_per_atom": 26, "magnetic_order": "none"}, "notes_on_the_results": {"notes": ["The static permittivity is too unsure to count as a result. A vibration at Γ is imaginary, at 65i cm⁻¹, so in r²SCAN the crystal would distort, unless zero-point motion or heat holds it. The ions' response holds only at a minimum. Moving the atoms along the vibration at 65i cm⁻¹ would lower the space group to P-1. As calculated, the static permittivity would be 510 along b, and from 128 to 780 in the plane of a and c, with a mean of 472.", "The lowest optical vibration's kinetic energy is 80% O and 18% La, and the highest one's 97% O.", "By site, the lowest vibration's kinetic energy is 36% O4, 27% O7 and 18% La.", "The structure's symmetry forbids piezoelectricity.", "The remaining notes are on the crystal's structure and ground state.", "The crystal lies 26 meV per atom above another structure of this formula, one from Alexandria in space group P2_1/m."]}, "run_times": {"this_property": ["r²SCAN DFPT Γ-point phonons, permittivity and Born charges with their ground state (26 atoms, 45 k-points, further k-points of its own for the field's response): 89 s on 16 vCPUs (AMD EPYC)."]}}